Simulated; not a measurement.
{"formula": "Rb3Bi3US8", "space_group": "R-3m", "property": "refractive index and optical absorption", "method": {"name": "r²SCAN+rVV10 by independent particles, moved to HSE06's gap, without excitons, local fields, phonons or spin–orbit coupling", "program": "dft", "known_error": "In our test on PbTe, whose gap spin–orbit coupling nearly closes, this method falsely made it a solar cell of 28% efficiency."}, "notes": ["Spin–orbit coupling, which is left out, splits a partly filled f shell, and may change the gap and this spectrum markedly.", "The onsets share the error of HSE06's gap. We have no test on such magnets, and in our tests on four magnetic dioxides of actinides HSE06 missed the measured gap by 0.3 eV on average.", "The remaining notes are on the crystal's structure and ground state.", "A partly filled 5f shell has several states in r²SCAN, and a calculation can end in one that is up to 0.1 eV per atom above the lowest, with another gap and another ranking of the magnetic orders.", "The ground state's moments on uranium are the spins alone, without the orbital moments that spin–orbit coupling brings. The real moments on uranium, and their order, may be quite different, or they may vanish.", "r²SCAN puts the filled 5f levels of uranium too high and the empty ones too low, so the real gap may be much wider than r²SCAN's.", "The ground state's band edges weren't searched for again with spin–orbit coupling, so its gap with that may be too wide. The ground state's two gaps alone don't show whether spin–orbit coupling has inverted the bands.", "With spin–orbit coupling a gap in r²SCAN+rVV10 is usually too narrow, unless the bands are inverted, so it needn't be nearer the real one than the gap without.", "r²SCAN+rVV10 can choose the wrong magnetic order, or give one to a crystal that really has none."], "caution": "Some of these results are doubtful; see the notes after them.", "values": {"refractive_index_at_long_wavelengths": 2.39, "electronic_permittivity": 5.73, "refractive_index_at_589_nm": 2.53, "refractive_index_at_589_nm_by_polarisation": {"across c": 2.61, "along c": 2.34}, "birefringence_at_long_wavelengths": 0.225, "birefringence_at_589_nm": 0.28, "abbe_number": null, "onset_of_direct_absorption_at_1_per_μm_eV": 2.99, "onset_above_band_gap_eV": 0.77, "onset_of_direct_absorption_at_10_per_μm_eV": 4.18, "direct_absorption_at_589_nm_per_μm": 0, "efficiency_of_an_ideal_solar_cell_0.5_μm_thick_by_direct_absorption_percent": 4.2}, "structure": {"cell": {"a": 8.178, "c": 23.296}, "sites": [["Rb", "9d", 0.5, 0, 0.5], ["Bi", "9e", 0.5, 0, 0], ["U", "3a", 0, 0, 0], ["S", "6c", 0, 0, 0.2659], ["S", "18h", 0.1609, 0.8391, 0.0645]], "relaxed_in": "r²SCAN+rVV10", "starting_structure": "a calculated one from the Alexandria database"}, "ground_state": {"method": "r²SCAN+rVV10", "program": "dft", "energy_above_hull_meV_per_atom": 3, "magnetic_order": "antiferromagnetic"}, "notes_on_the_results": {"notes": ["Spin–orbit coupling takes much of r²SCAN+rVV10's gap, so this spectrum, which lacks it, may be far from the real one.", "Every transition is moved up by 1.35 eV, which makes the least direct gap 2.42 eV, as in HSE06. The band gap in HSE06 is 2.22 eV, and without phonons nothing is absorbed between the two.", "The transition across r²SCAN+rVV10's least direct gap is forbidden or nearly so: its Kane energy 2|p|²/m is under 0.01 eV. The first transition at that point whose mean Kane energy is 1 eV or more lies 2.27 eV higher.", "Direct absorption that is under 1 per μm, but can still matter in a thick piece, begins at the least direct gap of 2.42 eV.", "Some polarisation reaches 1 per μm at 2.91 eV, and at 4.02 eV all of them do, a spread of 1.10 eV. By axis, it is first reached at 2.95 eV across c and 4.01 eV along c. In between, the strongest absorption falls back to 0.83 per μm, at 3.38 eV.", "Up to 9 eV, the mean ε₂, smoothed by 0.1 eV, has a peak of 14 at 5.3 eV.", "The mean index rises by 0.1080 from 656 to 486 nm, for an Abbe number of 14.1, which doesn't count, since the crystal absorbs at or near those wavelengths.", "Sunlight (AM1.5G) offers 10.3 mA/cm² above the band gap of 2.22 eV, of which a film 500 nm thick on a mirror, with no reflection at its front, absorbs 2.4 by direct transitions. With only the radiative loss of a perfect absorber with that gap, a film's efficiency would be 4.2%. That is as uncertain as the absorption near the edge.", "The shift exceeds the gap that it corrects, so the strength of the absorption near the edge is uncertain. Where that absorption is strong, the index is uncertain too, even at long wavelengths. In a magnet one shift for all transitions is crude, and those within an ion's own shell, which colour many such crystals, are missing. Its magnetic order, with its orbitals, has less symmetry than the given structure, and so adds to any difference between polarisations. Domains, or warmth, would average that part out. With Bi and uranium, spin–orbit coupling could lower the edge by anything from almost nothing to about 1.2 eV, and no value from this spectrum is corrected for that. If p, d or f levels of Bi and uranium form a band edge, spin–orbit coupling mixes them, which can brighten a weak or forbidden transition, though not one that parity forbids, and can shrink the spread between polarisations. r²SCAN+rVV10 misplaces the f levels of uranium, so the transitions from or to them are unreliable.", "The order of its spins splits polarisations that the given structure makes alike, so the spread of the onsets is unsure, and the birefringence may owe something to that order.", "The remaining notes are on the crystal's structure and ground state.", "In its magnetic order, a distortion strains the crystal by up to 0.2%, which is averaged out in the structure that is given."]}, "run_times": {"this_property": ["HSE06 single point with band energies, 2 runs (30 atoms, 8 k-points, bands at 6 k-points, spin-polarised): 20 to 54 min each on 32 vCPUs.", "PBEsol+U single point, 2 runs (30 atoms, 4 k-points, spin-polarised): 50 s to 1.7 min each on 4 vCPUs (Intel Xeon).", "PBEsol+U search for the lowest filling of the orbitals (30 atoms, 4 k-points, spin-polarised, light settings): 2.7 min on 4 vCPUs (Intel Xeon).", "r²SCAN+rVV10 single point with independent-particle optics, 2 runs (30 atoms, 48 k-points, spin-polarised): 5.0 min (1 k-point for the optics, 71 empty bands) and 41 min (181 empty bands, k·p interpolation between the k-points) on 16 vCPUs.", "Together these used 52 vCPU-hours."]}}